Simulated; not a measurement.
{"formula": "GaF3·3H2O", "space_group": "R3m", "property": "relaxed structure and formation energy", "method": {"name": "r²SCAN+rVV10", "program": "dft", "known_error": "On molecular and organic crystals with hydrogen in our tests, none with a Hubbard U, it put 14 formation energies 0.1 eV per atom below their measured enthalpies, and made volumes 5% too small, on average. Its competing phases and elements may have used any of our builds. Put on one zero, their energies agreed within 0.13 meV per atom in nine of ten, but about one magnetic run in fifty ended in another state."}, "notes": ["A learned potential took the relaxation's first steps, and DFT finished it. No distortion of lower symmetry was looked for, except any that an order of spins or orbitals brings, so the crystal may be unstable against one.", "The hull is built from a list of measured and predicted phases of these elements, in the same method. Most of those were relaxed by a learned potential and then loosely by DFT, which in a few left the potential's cell as it was.", "The formation energy leaves out zero-point energy, which matters with so much hydrogen.", "The cohesive energy is relative to free atoms, and not to free molecules.", "Our list of phases has no other structure of this formula, so none was compared.", "In a crystal of molecules, the gap in r²SCAN+rVV10 was typically 35 to 45% narrower than by G₀W₀ in our tests."], "structure": {"cell": {"a": 7.169, "c": 7.541}, "sites": [["Ga", "3a", 0, 0, 0], ["O", "9b", 0.1271, 0.8729, 0.1541], ["H", "18c", 0.0583, 0.3435, 0.1646], ["F", "9b", 0.2072, 0.7928, 0.5264]], "relaxed_in": "r²SCAN+rVV10", "before_relaxation": {"source": "a guess, made by putting other elements into another crystal's structure, and relaxing or resizing it with learned potentials", "space_group": "R3m", "cell": {"a": 7.115, "c": 8.377}, "sites": [["Ga", "3a", 0, 0, 0], ["O", "9b", 0.129, 0.871, 0.1372], ["H", "18c", 0.0552, 0.3403, 0.1626], ["F", "9b", 0.206, 0.794, 0.5392]]}}, "values": {"formation_energy_eV_per_atom": -1.67, "energy_above_hull_meV_per_atom": 0, "cohesive_energy_eV_per_atom": 3.84, "band_gap_eV": 6.26, "gap_is_direct": false, "least_direct_gap_eV": 6.48, "density_g_per_cm3": 2.68, "volume_Å3_per_atom": 8.61, "magnetic_order": "none", "dimensions_of_bonding": 0, "is_polar": true, "nearest_neighbours_Å": {"O–H": 0.99, "H–F": 1.6, "Ga–F": 1.89}, "neighbours": {"Ga": "3 F at 1.89 Å and 3 O at 1.96 Å [GaF₃O₃ octahedron]", "O": "2 H at 0.99 Å (111° apart) and 1 Ga at 1.96 Å", "H": "1 O at 0.99 Å, facing 1 F at 1.60 Å (O–H···F 172°)", "F": "2 H at 1.60 Å (bonded to other atoms) and 1 Ga at 1.89 Å"}, "lowest_mixture_of_other_formulas": [{"formula": "(H3O)Ga(H5O2)F5·2H2O", "space_group": "Pc", "share_of_atoms": 0.59, "formation_energy_eV_per_atom": -1.535, "structure_is_by_analogy": true}, {"formula": "Ga(OH)F2", "space_group": "C2/c", "share_of_atoms": 0.256, "formation_energy_eV_per_atom": -2.286, "structure_is_from": "our own calculations"}, {"formula": "H2O", "space_group": "R-3", "share_of_atoms": 0.154, "formation_energy_eV_per_atom": -1.067, "structure_is_from": "the Materials Project"}], "energy_above_that_mixture_meV_per_atom": -15}, "notes_on_the_results": {"notes": ["The strongest bonds, judged by their lengths, form separate GaO₃H₆F₃ groups, and the shortest contact between those is H–F at 1.60 Å. Between atoms other than H it is O–F at 2.58 Å.", "The formation energy is relative to α-Ga, O₂ molecules, H₂ molecules and F₂ molecules.", "No moments survive from a start with parallel spins.", "The band gap is indirect, from the zone-boundary point k = (0.5, 0.5, 0) to Γ. The least direct gap lies at Γ. Here k is in the reciprocal axes of the conventional cell."]}, "run_times": {"relaxation_and_ground_state": ["The learned potential PET-MAD, first guess at the structure, which DFT may not use (13 atoms): 13 s on 4 vCPUs (AMD EPYC).", "r²SCAN+rVV10 single point (13 atoms, 108 k-points, spin-polarised): 10 s on 4 vCPUs (Intel Xeon).", "r²SCAN+rVV10 relaxation (13 atoms, 108 k-points, 10 steps): 14 s on 4 vCPUs (Intel Xeon).", "r²SCAN+rVV10 relaxation (13 atoms, 500 k-points, 2 steps): 11 s on 16 vCPUs (Intel Xeon).", "r²SCAN+rVV10 single point with band energies, 2 runs (13 atoms, 108 k-points): 8 s (bands at 8 k-points) and 14 s (bands at 82 k-points) on 4 vCPUs (Intel Xeon).", "Together these used 6.9 vCPU-minutes."]}}